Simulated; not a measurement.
{"formula": "K4HgAs2", "space_group": "R-3m", "property": "lattice thermal conductivity", "of": {"temperature_K": 300}, "method": {"name": "the phonons' Boltzmann equation with three-phonon, four-phonon and isotope scattering, and wave-like tunnelling between branches, on forces from r²SCAN+rVV10", "program": "The DFT code, phono3py 4.13 and FourPhonon 1.3, with our own scripts for the force constants", "known_error": "In our test of r²SCAN near 300 K on 44 crystals that are bonded in three dimensions, it lay typically 13% above single crystals' measured values and 50% above polycrystals', and one in ten was off by a factor of 2."}, "notes": ["The conductivity is a mean over directions, for the perfect lattice as it is at 0 K, whether or not that survives to this temperature.", "The force constants were fitted to the forces in 114 randomly displaced supercells, with Born charges found by perturbation theory with r²SCAN.", "The strongest bonds set the cubic forces' share, which says little of a loosely held atom.", "The carriers' medians are weighted by the heat that each mode carries, and that of the free path needn't be the product of the other two. These medians follow whichever modes still carry the heat, so more scattering can raise them.", "Branches are counted from the lowest at each wavevector.", "The phonons' mesh has 1,521 wavevectors, and a listed mode's share of the heat is that of all its equivalent wavevectors together. The modes nearest Γ also stand for the longer waves that the mesh misses, so their shares, and those of the lowest frequencies, depend on the mesh.", "Tunnelling between branches is in the conductivity, and is left out of the shares of the heat and of the medians.", "An element's sites are numbered in the order in which the structure lists them.", "Wavevectors q are in the reciprocal axes of the conventional cell.", "The values leave out spin–orbit coupling.", "The remaining notes are on the crystal's structure and ground state.", "Without spin–orbit coupling, a narrow gap in r²SCAN+rVV10 of a compound of Sb, Te, Hg or Tl can be too wide as well as too narrow."], "structure": {"cell": {"a": 5.7, "c": 27.749}, "sites": [["K", "6c", 0, 0, 0.2073], ["K", "6c", 0, 0, 0.3878], ["Hg", "3a", 0, 0, 0], ["As", "6c", 0, 0, 0.0894]], "relaxed_in": "r²SCAN+rVV10", "starting_structure": "a measured one from the Crystallography Open Database"}, "values": {"conductivity_W_per_m_K": 1.2, "conductivity_by_axis_W_per_m_K": {"a": 1.1, "b": 1.1, "c": 1.2}, "isotopically_pure_conductivity_W_per_m_K": 1.2, "conductivity_in_100_nm_grains_W_per_m_K": 0.87, "conductivity_by_axis_within_one_100_nm_grain_W_per_m_K": {"a": 0.88, "b": 0.88, "c": 0.84}, "frequency_below_which_heat_is_carried_in_100_nm_grains_cm-1": {"50%": 31, "90%": 90}, "percent_of_heat_by_the_lowest_three_branches_in_100_nm_grains": 68, "lattice_thermal_diffusivity_mm2_per_s": 1.1, "isochoric_heat_capacity_MJ_per_m3_K": 1.09, "heat_carriers": {"median_free_path_nm": 21, "median_speed_km_per_s": 1.6, "median_lifetime_ps": 12, "percent_of_heat_capacity_that_carries_half_the_heat": 1.2}, "frequency_below_which_heat_is_carried_cm-1": {"50%": 26, "90%": 80}, "percent_of_heat_by_frequency_cm-1": {"0 to 20": 39, "20 to 40": 37, "40 to 60": 9, "60 to 80": 5, "80 to 100": 5, "100 to 120": 3, "over 120": 2}, "percent_of_heat_by_branch": {"1": 27, "2": 27, "3": 22, "4": 5, "5": 4, "6": 2, "7 to 21": 14}, "modes_that_carry_the_most_heat": [{"branch": 3, "at": "q = (1/13, 0, 0)", "equivalent_wavevectors": 6, "frequency_cm-1": 16, "speed_km_per_s": 2.9, "lifetime_ps": 45, "percent_of_heat": 4.5}, {"branch": 2, "at": "q = (1/13, 0, 0)", "equivalent_wavevectors": 6, "frequency_cm-1": 9, "speed_km_per_s": 1.7, "lifetime_ps": 100, "percent_of_heat": 3.6}, {"branch": 3, "at": "q = (0, 0, 1/3)", "equivalent_wavevectors": 2, "frequency_cm-1": 15, "speed_km_per_s": 3.6, "lifetime_ps": 76, "percent_of_heat": 2.9}, {"branch": 3, "at": "q = (0, 1/13, 1/3)", "equivalent_wavevectors": 6, "frequency_cm-1": 19, "speed_km_per_s": 2.8, "lifetime_ps": 33, "percent_of_heat": 2.5}, {"branch": 3, "at": "q = (1/13, 0, 1/3)", "equivalent_wavevectors": 6, "frequency_cm-1": 18, "speed_km_per_s": 2.7, "lifetime_ps": 29, "percent_of_heat": 2.0}, {"branch": 2, "at": "q = (1/13, 0, 1/3)", "equivalent_wavevectors": 6, "frequency_cm-1": 13, "speed_km_per_s": 2.0, "lifetime_ps": 55, "percent_of_heat": 2.0}, {"branch": 2, "at": "q = (0, 1/13, 1/3)", "equivalent_wavevectors": 6, "frequency_cm-1": 13, "speed_km_per_s": 2.1, "lifetime_ps": 49, "percent_of_heat": 1.9}, {"branch": 1, "at": "q = (1/13, 0, 0)", "equivalent_wavevectors": 6, "frequency_cm-1": 6, "speed_km_per_s": 1.2, "lifetime_ps": 110, "percent_of_heat": 1.9}], "heat_capacity_weighted_anharmonic_linewidth_percent_of_frequency": 3.6, "cubic_forces_at_classical_thermal_displacements_percent_of_harmonic": 28, "four_phonon_percent_of_heat_carrying_phonons_scattering": 10, "tunnelling_percent_of_conductivity": 9}, "ground_state": {"method": "r²SCAN+rVV10", "program": "dft", "energy_above_hull_meV_per_atom": 0, "magnetic_order": "none"}, "notes_on_the_results": {"notes": ["The conductivity would be 11% higher without four-phonon scattering, and 1% lower in the relaxation-time approximation.", "Our own correction for the longest sound waves, which phono3py's mesh samples poorly, gives 10% of the conductivity.", "The grains' walls are taken to scatter every phonon. The conductivity in grains includes 0.10 W/(m K) of tunnelling, which was calculated again with the walls' scattering added to the modes' widths. The values by axis within one grain include tunnelling.", "Tunnelling isn't calculated again for the mean values without four-phonon scattering and with one isotope of each element, but is held at 0.10 W/(m K).", "By the fitted force constants, the lowest optical mode at Γ is 38 cm⁻¹, moving the atoms mostly perpendicular to c, with 65% of its kinetic energy on As and 35% on K (18% on K1 and 17% on K2); and the lowest mode of the waves that double the cell, at q = (0, 0, 3/2), is 23 cm⁻¹, moving the atoms mostly perpendicular to c, with 57% of its kinetic energy on As and 43% on K (28% on K1 and 15% on K2). Under 40 cm⁻¹ the fit can be off by tens of cm⁻¹, and can hide a weak instability. A mode can be low because its atoms are heavy, so these shares needn't show which atom is held most loosely.", "A separate calculation of its harmonic spectrum, by frozen waves, found no imaginary mode at its own wavevectors."]}, "run_times": {"this_property": ["Drawing of randomly displaced supercells: 1 s on 4 vCPUs (AMD EPYC).", "r²SCAN+rVV10 single point, 84 runs: from 7 s (21 atoms, 12 k-points) to 17 s (35 atoms, 6 k-points) on 16 vCPUs (AMD EPYC), summing to 15 min.", "r²SCAN+rVV10 single point, 34 runs: from 15 s (21 atoms, 2×2×2 k-mesh) to 39 s (28 atoms, 6 k-points) on 4 vCPUs (AMD EPYC), summing to 13 min.", "r²SCAN DFPT permittivity and Born charges with their ground state (7 atoms, 108 k-points, further k-points of its own for the field's response): 25 s on 16 vCPUs (AMD EPYC).", "phono3py and FourPhonon, phonon Boltzmann transport with three-phonon scattering and randomly sampled four-phonon processes, after a fit of force constants to given forces (7 atoms, 1,521 three-phonon q-points): 3.5 min on 16 vCPUs (AMD EPYC).", "Together these used 6.0 vCPU-hours."]}}